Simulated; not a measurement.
{"what": "Modifying a surface, as before an etch: O replaced by 2 F, on bare tetragonal SrTiO₃(001), TiO₂-ended", "coverage": "6 exchanges in the cell, which is 5.0 per nm², or 3/2 for each (1×1) cell of the unreconstructed face (a tetragonal cell, with twice the cubic one's area)", "series": "The coverage changes, through 1, 3, 6, 9 and 12 in the cell.", "method": "Plane-wave PAW DFT in our DFT code, with a smooth cutoff centred on 570 eV, a Γ-centred 2×2 mesh, a dipole correction, and Gaussian smearing of 0.02 eV, extrapolated to zero. Slabs and gases were relaxed in r²SCAN+rVV10. RPBE, rev-vdW-DF2 and HSE06 are single points on the r²SCAN+rVV10 structures and lattice, and of those only rev-vdW-DF2 has dispersion. The cell keeps the untreated lattice, so a modified layer can be strained. Energies have no zero-point, thermal or spin–orbit terms, and none is a barrier. Each slab's energy had a search for lower electronic states, spin-polarised ones included (a lighter one in HSE06). Each gas is the lowest of a few shapes, in each functional's own lowest spin, which needn't be the measured ground state.", "starting_surface": "Sr₁₆Ti₂₄O₆₄, over 121.1 Å². The slab was cut from the bulk crystal, with 5 planes, of which the lowest 2 are held. Its back is bare and relaxed. This slab is the plain cut of the crystal's low-temperature form, and leaves out any reconstruction of the real face.", "search": "Basin hopping with short anneals, on the learned potentials PET-MAD-XS and PET-MAD-S (1.6), which have no spin, tried 15,741 structures, with the added atoms on the surface, in its bonds and beneath it. From the lowest, 400 more were tried on another learned potential. The lowest structures at a lower coverage (repeated at other sites) and with other added elements were also tried here, first on a learned potential. The surface's own atoms could move, but none was added or lost beyond the exchange, which fixes only the net composition. A structure didn't count if a molecule had come off, if two like added atoms had bonded, if one lay among the held atoms, or if it stood over 6 Å above the starting top. DFT calculated 20 of them and relaxed 15, with PET-MAD-S choosing the optimiser's steps. The lowest in this cell needn't be the real surface's form, nor one that it can reach.", "known_errors": "This surface's values haven't been checked against measurements. On elemental metals, r²SCAN+rVV10 overbound 14 measured adatoms by a mean 12% of their bonds (0.41 eV), and RPBE erred by 5%. Against nine measured enthalpies of reactions among main-group gases, the bare electronic energies were off by a mean 2% (0.16 eV) in r²SCAN+rVV10, 8% in RPBE, 5% in rev-vdW-DF2 and 2% in HSE06. Against four of tungsten's fluorides, which also lack spin–orbit coupling, r²SCAN+rVV10 overbound by a mean 7% (0.9 eV). Removal energies haven't been checked against measurements, and aren't etch rates. They can jump by several eV between coverages, with how well the hole heals. Of about 1,600 whose remaining atoms another calculation also reached, a fifth were over 10% lower with the rest in its lowest known form. RPBE's removal energies can be far below the others'. In one test each on Si, TiN and HfO₂, relaxing the slabs in RPBE at its own volume raised them by 1, 5 and 19% (up to 0.65 eV), which closed under a fifth of that difference. A second search, twice as hard and from another seed, ended over 0.05 eV a cell above or below the first in 3 of 78 plain overlayers, and in 33 of 76 rebuilt layers. Those 33 differed by a median 3% of the mean reaction energy (0.04 eV), and four by over 10%. On the same structures and one k-point, VASP differed from our DFT code by a mean 0.7% in both 173 reaction energies (0.01 eV) and 100 removal energies (0.03 eV). Lower structures can still have been missed. A rebuilt layer's shift of levels depends on the structure that its search ended in, which all the methods share. In 76 such layers a second search moved it by a mean 22% (0.24 eV) in r²SCAN+rVV10, and by up to 2 eV, with a change of sign. It moved 78 plain overlayers' shifts by a mean 4%, and seven of those by 0.05 to 0.5 eV.", "doubts": ["Some of these results are doubtful; see the notes after them."], "lowest_structure_in_r²SCAN+rVV10": "Back bonds broken in the cell, besides those of the atoms that were exchanged: 4. Added atoms that lie beneath a neighbour: 5. Atoms other than H, N, O, S and halogens that lie over 1.2 Å from the starting places that they best match: 1 Sr (up to 3.5 Å; 1 lifted by over 1.5 Å, and at most 3.5).", "reaction_energies_eV (negative is downhill)": [{"reaction": "O(surface) + 2 HF(g) → 2 F(surface) + H₂O(g)", "mean_from_the_starting_surface": {"r²SCAN+rVV10": -2.44, "RPBE": -2.01, "rev-vdW-DF2": -2.17, "HSE06": -2.29}, "methods_on_its_sign": "they agree", "mean_from_3_to_6_in_the_cell": {"r²SCAN+rVV10": -2.33, "RPBE": -1.92, "rev-vdW-DF2": -2.05, "HSE06": -2.21}}, {"reaction": "O(surface) + F₂(g) → 2 F(surface) + 1/2 O₂(g)", "mean_from_the_starting_surface": {"r²SCAN+rVV10": -5.58, "RPBE": -5.05, "rev-vdW-DF2": -5.17, "HSE06": -5.49}, "methods_on_its_sign": "they agree"}], "taking_off_an_atom": {"about": "The energy to take one atom of the surface into the gas, alone or with ligands from within 5 Å. PET-MAD-S ranked up to 12 unlike atoms that have enough within that reach, mostly with only their own and the nearest others, and DFT relaxed what the easiest of those left behind. That had no further search, so each value is an upper bound on its reaction's energy in this cell. A lone atom was taken from a modified site. Bonds and moves are net changes, since a like atom can drop into the hole. Only these products were tried.", "from_this_surface": [{"leaves_as": "SrF₂(g)", "its_unpaired_electrons_in_r²SCAN+rVV10": 0, "energy_eV": {"r²SCAN+rVV10": 6.19, "RPBE": 3.97, "rev-vdW-DF2": 5.43, "HSE06": 5.38}, "methods_on_the_sign": "they agree", "bonds_cut": {"Sr–F": 6, "Ti–F": 2}, "its_ligands": "It had 2 of its 2 ligands already.", "atoms_tried": 1, "largest_move_of_the_rest_Å": 0.26}, {"leaves_as": "TiF₄(g)", "its_unpaired_electrons_in_r²SCAN+rVV10": 0, "energy_eV": {"r²SCAN+rVV10": 6.52, "RPBE": 3.45, "rev-vdW-DF2": 5.58, "HSE06": 5.13}, "methods_on_the_sign": "they agree", "bonds_cut": {"Ti–O": 3, "Sr–F": 5, "Ti–F": 3}, "its_ligands": "It had 3 of its 4 ligands, and took 1 from other atoms.", "atoms_tried": 4, "largest_move_of_the_rest_Å": 0.83}]}, "the_modified_layer": {"about": "All in r²SCAN+rVV10, as means over each group. For the surface's own atoms, two numbers are the values before and after the modification. Bonds are judged by distance. A back bond joins two of the starting surface's atoms, other than H and terminal groups, and counts as broken once it's 25% longer or another atom has gone into it. ICOHP (more negative for a stronger covalent bond, and not a bond energy) and the bond order ICOBI come from our DFT code's own, still provisional projection, and compare only between bonds of the same elements. Bader's charges are left out where their basins are in doubt. Löwdin's depend on the projection, and show only trends.", "added_atoms": [{"atoms": "4 F, bonded to 2 Sr and 2 Ti, with at least one of those over 0.6 Å above it", "height_over_those_Å": -0.08, "Bader_charge_e": -0.81, "Löwdin_charge_e": -0.62, "F–Sr": {"length_Å": 2.628, "range_Å": [2.57, 2.74], "ICOHP_eV": -0.51, "ICOBI": 0.05}, "F–Ti": {"length_Å": 2.136, "range_Å": [2.08, 2.17], "ICOHP_eV": -2.2, "ICOBI": 0.24}}, {"atoms": "4 F, bonded to 1 Sr and 1 Ti", "height_over_those_Å": 0.96, "Bader_charge_e": -0.73, "Löwdin_charge_e": -0.56, "F–Sr": {"length_Å": 2.427, "ICOHP_eV": -0.83, "ICOBI": 0.08}, "F–Ti": {"length_Å": 1.877, "ICOHP_eV": -4.54, "ICOBI": 0.59}}, {"atoms": "2 F, bonded to 1 Ti", "height_over_those_Å": 1.74, "Bader_charge_e": -0.61, "Löwdin_charge_e": -0.4, "F–Ti": {"length_Å": 1.765, "ICOHP_eV": -6.23, "ICOBI": 0.92}}, {"atoms": "1 F, bonded to 3 Sr and 2 Ti, with at least one of those over 0.6 Å above it", "height_over_those_Å": 0.33, "Bader_charge_e": -0.84, "Löwdin_charge_e": -0.62, "F–Sr": {"length_Å": 2.736, "range_Å": [2.69, 2.81], "ICOHP_eV": -0.39, "ICOBI": 0.03}, "F–Ti": {"length_Å": 2.116, "range_Å": [2.09, 2.14], "ICOHP_eV": -2.24, "ICOBI": 0.22}}, {"atoms": "1 F, bonded to 2 Sr and 2 Ti", "height_over_those_Å": 0.64, "Bader_charge_e": -0.8, "Löwdin_charge_e": -0.6, "F–Sr": {"length_Å": 2.58, "ICOHP_eV": -0.59, "ICOBI": 0.05}, "F–Ti": {"length_Å": 2.111, "ICOHP_eV": -2.28, "ICOBI": 0.25}}], "lowest_and_highest_added_atom_over_the_starting_top_Å": [-3.99, 1.87], "mean_distance_to_the_nearest_like_added_atom_Å": {"F": 2.82}, "the_surface's_atoms": [{"atoms": "7 Sr, bonded to 1 F of the added atoms", "rise_Å": -0.1, "Bader_charge_e": [1.62, 1.63], "change_of_Löwdin_charge_e": 0.01, "back_bonds_an_atom": {"before": 8.3, "kept": 7.4, "lost_in_the_exchange": 0.9, "new": {"O": 1.4}}, "kept_back_bonds": {"to": "O", "length_Å": [2.696, 2.717], "ICOHP_eV": [-0.57, -0.54], "ICOBI": [0.064, 0.06]}}, {"atoms": "1 Sr, bonded to 2 F of the added atoms", "rise_Å": -0.07, "Bader_charge_e": [1.62, 1.65], "change_of_Löwdin_charge_e": 0.01, "back_bonds_an_atom": {"before": 8.0, "kept": 6.0, "lost_in_the_exchange": 2.0, "new": {"O": 1.0}}, "kept_back_bonds": {"to": "O", "length_Å": [2.704, 2.737], "ICOHP_eV": [-0.56, -0.52], "ICOBI": [0.062, 0.058]}}, {"atoms": "1 lifted Sr, bonded to 8 F of the added atoms", "rise_Å": 3.49, "Bader_charge_e": [1.62, 1.75], "change_of_Löwdin_charge_e": 0.08, "back_bonds_an_atom": {"before": 8.0, "kept": 0.0, "broken": 4.0, "lost_in_the_exchange": 4.0}}, {"atoms": "2 Ti, bonded to 1 F of the added atoms", "rise_Å": 0.06, "Bader_charge_e": [2.34, 2.31], "change_of_Löwdin_charge_e": 0.0, "back_bonds_an_atom": {"before": 6.0, "kept": 5.0, "lost_in_the_exchange": 1.0}, "kept_back_bonds": {"to": "O", "length_Å": [1.956, 1.919], "ICOHP_eV": [-4.53, -5.03], "ICOBI": [0.648, 0.749]}}, {"atoms": "2 Ti, bonded to 2 F of the added atoms", "rise_Å": 0.22, "Bader_charge_e": [2.29, 2.41], "change_of_Löwdin_charge_e": 0.13, "back_bonds_an_atom": {"before": 5.0, "kept": 4.0, "lost_in_the_exchange": 1.0}, "kept_back_bonds": {"to": "O", "length_Å": [1.924, 1.96], "ICOHP_eV": [-4.88, -4.37], "ICOBI": [0.783, 0.653]}}, {"atoms": "4 Ti, bonded to 3 F of the added atoms", "rise_Å": 0.09, "Bader_charge_e": [2.29, 2.36], "change_of_Löwdin_charge_e": 0.08, "back_bonds_an_atom": {"before": 5.0, "kept": 3.0, "lost_in_the_exchange": 2.0}, "kept_back_bonds": {"to": "O", "length_Å": [1.916, 1.853], "ICOHP_eV": [-4.95, -5.77], "ICOBI": [0.796, 0.929]}}], "broken_back_bonds_in_the_cell": 4}, "levels_eV": {"about": "The edges are the highest filled and lowest empty levels on the mesh, from the vacuum over the top face. The whole slab's are often states of its untreated back, so the upper half's take only levels with a third or more of their weight above about the starting slab's middle, and can jump by 1 eV or more as a level crosses that share. They are a thin slab's, which may be surface states, and aren't the bulk's ionisation energy or electron affinity.", "edges": {"r²SCAN+rVV10": {"before": {"whole_slab": [-5.5, -3.78], "upper_half": [-5.5, -3.78]}, "after": {"whole_slab": [-6.18, -4.69], "upper_half": [-7.24, -4.69]}}, "HSE06": {"before": {"whole_slab": [-6.16, -3.3], "upper_half": [-6.16, -3.3]}, "after": {"whole_slab": [-6.96, -4.31], "upper_half": [-7.98, -4.31]}}}, "rise_of_the_vacuum_level_over_the_held_atoms'_potential": {"r²SCAN+rVV10": 0.68, "RPBE": 0.67, "rev-vdW-DF2": 0.59, "HSE06": 0.8}}, "other_structures": {"others_that_r²SCAN+rVV10_relaxed_to_within_0.01_to_0.2_eV_a_cell": 5, "some_with_other_sites_or_bonds (which needn't be the next lowest)": [{"r²SCAN+rVV10_energy_above_this_one_eV_a_cell": 0.12, "added_atoms": "4 F bonded to 1 Sr and 1 Ti; 3 F bonded to 2 Sr and 2 Ti, with at least one of those over 0.6 Å above it; 2 F bonded to 1 Ti; 2 F bonded to 2 Sr and 2 Ti; 1 F bonded to 3 Sr and 2 Ti, with at least one of those over 0.6 Å above it. Broken bonds of the surface's own: 4. New ones: 1."}]}, "structure": {"about": "Relaxed in r²SCAN+rVV10, in Cartesian Å, and without its 24 deepest atoms.", "cell": [[11.005, 0.0, 0.0], [0.0, 11.005, 0.0], [0.0, 0.0, 27.0]], "added": ["F 8.36 2.88 11.66", "F 10.86 5.38 11.65", "F 2.74 2.48 11.59", "F 0.27 0.02 11.59", "F 2.82 8.65 11.57", "F 5.11 10.94 11.56", "F 1.37 1.39 9.67", "F 1.39 9.69 9.66", "F 4.06 1.35 9.66", "F 4.10 9.66 9.55", "F 9.64 4.10 9.53", "F 6.94 1.31 5.80"], "others": ["Sr 2.69 0.06 11.44", "Ti 8.12 2.70 9.92", "Ti 0.04 5.64 9.92", "O 6.85 6.91 9.84", "Ti 2.75 3.03 9.80", "Ti 10.72 0.00 9.79", "Ti 2.81 8.04 9.79", "O 6.82 1.41 9.79", "O 1.34 6.93 9.79", "Ti 5.71 10.96 9.78", "O 4.13 6.87 9.77", "O 6.88 9.63 9.76", "O 4.17 4.16 9.75", "O 9.59 9.60 9.75", "O 6.91 4.16 9.68", "O 9.59 6.86 9.68", "O 1.36 4.17 9.67", "O 9.58 1.40 9.66", "Ti 5.61 5.50 9.64", "Ti 8.25 8.16 9.64", "Sr 0.06 2.71 7.89", "Sr 5.46 2.70 7.86", "Sr 0.05 8.29 7.86", "O 8.18 8.23 7.86", "O 2.72 8.13 7.86", "O 5.54 5.57 7.85", "O 10.91 10.99 7.85", "O 2.78 2.84 7.85", "O 5.63 0.06 7.83", "O 0.02 5.56 7.83", "Sr 8.30 5.48 7.81", "O 8.16 2.71 7.80", "Sr 5.48 8.25 7.80", "Sr 2.75 5.49 7.77", "Sr 8.26 0.01 7.75", "Ti 2.75 2.65 5.97", "Ti 0.07 10.96 5.96", "Ti 0.07 5.50 5.95", "Ti 5.35 10.90 5.95", "Ti 8.38 2.82 5.95", "Ti 2.73 8.23 5.95", "O 9.56 4.21 5.93", "O 9.54 9.69 5.92", "O 4.06 4.23 5.92", "O 9.67 6.96 5.91", "O 1.31 4.08 5.90", "O 4.19 6.96 5.89", "O 9.64 1.44 5.89", "O 6.81 9.61 5.89", "O 4.07 9.66 5.89", "O 6.78 4.05 5.88", "O 6.94 6.83 5.88", "O 1.39 1.36 5.85", "O 1.44 6.82 5.85", "O 1.27 9.52 5.85", "O 4.27 1.50 5.84", "Ti 8.27 8.23 5.84", "Ti 5.49 5.45 5.84", "O 10.99 0.02 3.94", "O 10.99 5.52 3.94", "O 5.49 0.02 3.94", "O 5.49 5.52 3.94", "O 2.76 2.79 3.94", "O 2.76 8.29 3.94", "O 8.26 2.79 3.94", "O 8.26 8.29 3.94", "Sr 11.00 2.71 3.84", "Sr 11.00 8.21 3.84", "Sr 5.50 2.71 3.84", "Sr 5.50 8.21 3.84", "Sr 2.74 10.96 3.84", "Sr 2.74 5.46 3.84", "Sr 8.24 10.96 3.84", "Sr 8.24 5.46 3.84"]}, "notes_on_the_results": {"doubts": ["An added atom is bonded to a held one, so the slab is thin for this layer."]}, "run_times": ["r²SCAN+rVV10 relaxation of the starting surface in our DFT code, with other functionals' single points (104 atoms): 1,175 s on 16 vCPUs (Intel Xeon).", "r²SCAN+rVV10 relaxations of a gas in our DFT code, with other functionals' single points, 6 runs (2 to 5 atoms): 143 to 1,851 s each on 8 vCPUs (AMD EPYC, Intel Xeon).", "relaxations with the treatment undone, on the learned potential PET-MAD-S (1.6): 144 s on 16 vCPUs (AMD EPYC 9755).", "HSE06 single points in our DFT code, from r²SCAN+rVV10's states, 2 runs (104 to 105 atoms): 51 to 104 s each on one H100.", "basin hopping on the learned potentials PET-MAD-XS and PET-MAD-S (1.6), 2 runs (110 atoms): 2,662 to 2,774 s each on 16 vCPUs (AMD EPYC, Intel Xeon).", "random changes to structures, with no calculation, 2 runs: 7 to 8 s each on 4 vCPUs (AMD EPYC).", "relaxations with a learned potential, and not DFT, 4 runs (110 atoms): 3 to 27 s each on one shared H100.", "r²SCAN+rVV10 relaxations of a coverage's candidates in our DFT code, with other functionals' single points (110 atoms): 2,349 s on 16 vCPUs (AMD EPYC).", "r²SCAN+rVV10 relaxations of the surfaces that products leave behind, in our DFT code, with other functionals' single points (105 atoms): 1,412 s on 16 vCPUs (AMD EPYC)."]}